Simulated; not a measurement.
{"title": "First ligand exchange, on hydroxylated α-Al₂O₃(0001), with 15.3 bridging OH per nm²: BBr₃ binds at O–H and loses Br as HBr", "sort": "first ligand exchange", "process": "Steps of this sort occur in a precursor's half-cycle of atomic layer deposition. These molecules and this surface are one of many combinations that were calculated for comparison, and need not be a working process.", "equation": "O–H* + BBr₃ → O–BBr₂* + HBr", "notation": "A star marks what is bound to the surface.", "surface": "hydroxylated α-Al₂O₃(0001), with 15.3 bridging OH per nm²", "molecules": ["BBr₃, boron tribromide", "HBr, hydrogen bromide"], "series": [{"series": "on several surfaces: BBr₃ binds at X–H and loses Br as HBr", "what_changes": "the surface", "here": "hydroxylated α-Al₂O₃(0001), with 15.3 bridging OH per nm²"}, {"series": "on hydroxylated α-Al₂O₃(0001), with 15.3 bridging OH per nm²: MBr₃ binds at O–H and loses Br as HBr", "what_changes": "the central atom M", "here": "B"}, {"series": "on hydroxylated α-Al₂O₃(0001), with 15.3 bridging OH per nm²: BL₃ binds at O–H and loses L as HL", "what_changes": "the ligand L", "here": "Br"}], "method": {"slab": "The slab was cut from the bulk crystal, with 4 Al–O₃–Al layers, of which the lowest is held. Each outer Al was replaced by three H. Its back is bare and relaxed. The cell has r²SCAN+rVV10's own lattice constants. For this record DFT relaxed all but the 35 held atoms of the slab's 154 (Al₄₉H₂₁O₈₄), in a periodic cell of 12.58 by 12.58 Å at 120° (1.37 nm²) that is 22.5 Å high. Any DFT that went into making the slab beforehand, as for its lattice constants, was done in our DFT code, another plane-wave PAW code.", "dft": "Plane-wave PAW DFT in VASP 6.6.1, with a cutoff of 500 eV, the Γ point alone, Gaussian smearing of 0.01 eV and a dipole correction. Each gas is one molecule in a box, at the same cutoff. The PAW datasets are VASP's Al, B_GW, Br_GW, H_GW and O_GW_new, whose projectors are applied in real space on slabs. Structures were converged on r²SCAN+rVV10's own forces, to 0.03 eV/Å unless a doubt says otherwise, by our optimiser, in which a learned potential only chooses the next point. Each energy is then a single point from a fresh start, with its total moment held at a whole number. Where a closed shell on a slab had orbitals that polarise easily, or a narrow gap, a start with opposed moments was tried too, and a triplet if that won, if the gap was narrow or, in r²SCAN+rVV10, if one atom had filled and empty levels close together. A molecule with a small gap was tried at other total moments. Other methods began from r²SCAN+rVV10's moments, and on a slab kept an open shell's total. The lowest state is given, and that search can miss a lower one. The values in HSE06-D3(BJ), rev-vdW-DF2 and RPBE are such single points on r²SCAN+rVV10's structures, and not those methods' own minima or saddles. RPBE has no dispersion term, so can put a state that dispersion binds, as it does a large adsorbed molecule, far too high. Short launches in RPBE start each run, seed its spins, and print the charges of r²SCAN+rVV10's orbitals, which they then hold still. Their energies and forces, of which VASP can warn, aren't used.", "search": "Paths were searched with the potential PET-MAD (PET-MAD-S 1.6, learned from r²SCAN without spin), with D3(BJ) added. From 18 choices of reacting atoms it relaxed 194 poses with the bonds half made, tried to climb from 19 of them to saddles, and drove the bonds from 20 other starts, and found 17 paths, repeats included. The choices were of these sorts: at an OH bonded to two Al, with that group's own hydrogen; at an OH bonded to two Al, with the proton of a neighbour, an OH bonded to two Al. A second learned potential made 129 further searches for saddles and relaxed 200 poses of the adsorbed gas. 5 of the lowest paths were then tried in DFT. The record gives one that runs downhill from the gas if there is one, and otherwise the lowest, preferring those without side reactions. Each saddle has a negative curvature in DFT, and was followed down on both sides. A lower path, or another reaction altogether, may exist. Any barrier between the gas and the path's start wasn't searched for in DFT.", "zero_point_terms": "They are harmonic, from the vibrations of 12 atoms at and around the reacting bonds, with all the others held. Each is for r²SCAN+rVV10's own states, and needn't suit a method whose value is between others. DFT's are from central differences of 0.03 Å, which soften the turning of an X–H, so that a free H₂'s or HF's reads up to about 200i cm⁻¹. "}, "known_errors": ["This sort of step missed our check against measurements. Against 4 measured apparent activation energies, of silanes with silica's OH and of water with Al–CH₃, with zero-point terms added, r²SCAN+rVV10 was off by 0.27 eV on average (31% of their mean size), and too low in 2. On the same structures the error was 0.26 eV (30%) in HSE06-D3(BJ), 0.28 eV (33%) in rev-vdW-DF2, 0.48 eV (56%) in RPBE. Of 5 differences over 0.3 eV between those cases, r²SCAN+rVV10 had the right sign in 3, and was off by 0.45 eV (55%) on average. One reference was measured in supercritical CO₂, and one is our slope through two measured rates. No barrier of a metal precursor, or on a nitride, was checked. As a rough test of energies, one molecule's ligand exchanges in r²SCAN+rVV10 released this share of a whole cycle's measured heat, which includes the film's condensation: 72% for Al₂O₃. These checks, and any counts of repeated searches, are from calculations in our DFT code, another code. On our DFT code's structures for 81 cases, VASP's barriers and energies differed from that code's by a mean 0.016 eV in r²SCAN+rVV10 (1.4% of their mean size), by 0.009 eV or less in HSE06-D3(BJ) and RPBE (under 1%), and by 0.031 eV in rev-vdW-DF2 (3%). In the 38 quickest of 64 cases that were repeated whole, r²SCAN+rVV10's values differed by a median 0.013 eV (1%). But three of those searches ended with another path or site, and had values up to fourfold, or 1.5 eV, apart.", "In 97 random steps of this kind, searched with one potential, a second search with twice the tries found a path more than 0.1 eV lower, or one with no barrier, in 16, where barriers averaged 0.9 eV. Three slower ones hadn't ended, and neither search can find a mechanism that wasn't among its routes.", "In our DFT code, a finer k-mesh moved barriers and reaction energies by under 0.01 eV on average (under 1%), and by 0.17 eV at most.", "Energies are electronic ones, extrapolated to no smearing, with no zero-point, thermal or entropy terms and no spin–orbit coupling. They hold for this slab and coverage, and the slab's size wasn't varied for this case."], "reacting_bonds": {"site_and_mechanism": "at an OH bonded to two Al, with the proton of a neighbour, an OH bonded to two Al", "bonds_to_form": ["H144–Br157", "B155–O128"], "bonds_to_break": ["O124–H144"], "pairs_that_the_search_drew_together": ["H151–O124"], "bonds_free_to_break_or_stay": ["B155–Br157", "O128–H151"]}, "outcome": "Two saddles were found on the path. After that the atoms had to be dragged into the product's bonding, and fell out of it when they were let go, so the path's end is no minimum. The path's largest rise is from intermediate 3 to the products apart.", "values": [{"quantity": "barrier, for a part of the step", "definition": "The energy of saddle 2 less that of intermediate 2. It's the path's largest rise from a minimum to a later saddle. In RPBE, another of the path's saddles or minima gives a larger value, which is the one given.", "eV": {"r²SCAN+rVV10": 0.12, "HSE06-D3(BJ)": 0.16, "rev-vdW-DF2": 0.15, "RPBE": 0.23}, "agreement": "The slab's 3 methods with dispersion span 0.04 eV, or 33% of r²SCAN+rVV10's value.", "zero_point_term_to_add_eV": {"r²SCAN+rVV10": -0.02}}, {"quantity": "saddle's energy from the gas, for a part of the step", "definition": "The energy of saddle 1 less that of the reactants apart. It's negative where the saddle lies below the gas's level.", "eV": {"r²SCAN+rVV10": -0.53, "HSE06-D3(BJ)": -0.66, "rev-vdW-DF2": -0.51, "RPBE": 0.51}, "agreement": "The slab's 3 methods with dispersion agree on the sign, and span 0.15 eV, or 28% of r²SCAN+rVV10's value. RPBE, without dispersion, has the opposite sign to r²SCAN+rVV10.", "zero_point_term_to_add_eV": {"r²SCAN+rVV10": -0.01}}, {"quantity": "largest rise", "definition": "Each method's own largest rise from one state to a later one, between the reactants and the products, among the states that it calculated. In r²SCAN+rVV10 it's from intermediate 3 to the products apart.", "eV": {"r²SCAN+rVV10": 0.82, "HSE06-D3(BJ)": 0.88, "rev-vdW-DF2": 0.78, "RPBE": 0.51}, "agreement": "The slab's 3 methods with dispersion span 0.10 eV, or 12% of r²SCAN+rVV10's value.", "zero_point_term_to_add_eV": {"r²SCAN+rVV10": -0.09}}, {"quantity": "adsorption energy", "definition": "The energy of intermediate 1 less that of the reactants apart. It's negative where the gas binds. In that state O128–B155 formed already, though none of the step's bonds has parted. The value includes a change of the surface's own, in which Al100–O128 parted. Places near the reacting sites were searched, and DFT also began from the lowest pose of a separate search over the whole face.", "eV": {"r²SCAN+rVV10": -1.59, "HSE06-D3(BJ)": -1.85, "rev-vdW-DF2": -1.56, "RPBE": -0.37}, "agreement": "The slab's 3 methods with dispersion agree on the sign, and span 0.29 eV, or 18% of r²SCAN+rVV10's value. RPBE, without dispersion, has the same sign as r²SCAN+rVV10.", "zero_point_term_to_add_eV": {"r²SCAN+rVV10": 0.0}}, {"quantity": "reaction energy", "definition": "The energy of the products apart less that of the reactants apart. It's negative where the step releases energy. The surface after was relaxed from this path's end, and may not be in its lowest form.", "eV": {"r²SCAN+rVV10": -0.87, "HSE06-D3(BJ)": -0.99, "rev-vdW-DF2": -0.86, "RPBE": -0.24}, "agreement": "The slab's 3 methods with dispersion agree on the sign, and span 0.13 eV, or 15% of r²SCAN+rVV10's value. RPBE, without dispersion, has the same sign as r²SCAN+rVV10.", "zero_point_term_to_add_eV": {"r²SCAN+rVV10": -0.13}}], "notes": ["Where two minima follow each other on the path, the saddle between them wasn't located. They can differ in conformation or in bonding.", "A separate search over sites and conformers found no product of this equation alone that lies more than 0.05 eV below this path's.", "No rate is given, since the barrier or the vibrations that were calculated don't support one.", "HSE06-D3(BJ)'s exact exchange is on VASP's coarser grid (PRECFOCK = Fast). "], "states": {"about": "All of these are r²SCAN+rVV10's, unless a key names another method. An atom's number is its place in the cell, and a bonded neighbour is any atom within about 1.3 times the sum of the covalent radii, which at a saddle can be a mere contact. Energies count from the surface before the step, with any arriving gas far away. An imaginary wavenumber is from DFT's curvature along a direction that the optimiser's model gave, so its size is roughly a lower limit. Stiff vibrations are the harmonic ones above 1300 cm⁻¹, of the atoms around the reacting bonds alone. A slab's gap and edges are those of the whole thin slab at its k-points, surface states and underside included, so they aren't the material's own. Where a molecule has no bound empty level, its LUMO is a state of its box. The dipole is the whole cell's, and is positive where its positive end is on top. Bader's charges are from VASP's smooth valence density, in basins that critic2 found, and in tests lay up to 0.23 e from those of our DFT code (about 6% of Si's, and 10% of H's). ", "in_order": [{"state": "the surface before the step", "is": "a minimum", "lengths_Å": {"O124–H144": 0.96, "H151–O124": 2.08, "O128–H151": 0.97}, "stiff_vibrations_per_cm": [3583, 3869], "bonded_neighbours_Å": {"O124": "H144 0.96, Al110 1.82, Al103 1.93", "O128": "H151 0.97, Al109 1.82, Al100 1.92", "H144": "O124 0.96", "H151": "O128 0.97"}, "bader_charges_e": {"O124": -1.47, "O128": -1.52, "H144": 0.64, "H151": 0.67}, "gap_eV": {"r²SCAN+rVV10": 4.98, "HSE06-D3(BJ)": 5.65}, "band_edges_from_the_vacuum_eV": {"r²SCAN+rVV10": {"highest_filled": -5.57, "lowest_empty": -0.59}, "HSE06-D3(BJ)": {"highest_filled": -6.33, "lowest_empty": -0.68}}, "dipole_e_Å": 0.84}, {"state": "the arriving gas", "is": "a molecule of BBr₃", "lengths_Å": {"B155–Br157": 1.9}, "bonded_neighbours_Å": {"B155": "Br158 1.90, Br156 1.90, Br157 1.90", "Br157": "B155 1.90"}, "bader_charges_e": {"B155": 1.72, "Br157": -0.58}, "homo_lumo_gap_eV": {"r²SCAN+rVV10": 4.67, "HSE06-D3(BJ)": 5.42}}, {"state": "the path's start", "is": "a minimum", "energy_eV": -0.57, "lengths_Å": {"H144–Br157": 2.84, "B155–O128": 3.02, "O124–H144": 0.96, "H151–O124": 2.08, "B155–Br157": 1.9, "O128–H151": 0.98}, "stiff_vibrations_per_cm": [3555, 3862], "bonded_neighbours_Å": {"O124": "H144 0.96, Al110 1.82, Al103 1.93", "O128": "H151 0.98, Al109 1.83, Al100 1.95", "H144": "O124 0.96", "H151": "O128 0.98", "B155": "Br157 1.90, Br158 1.91, Br156 1.91", "Br157": "B155 1.90"}, "bader_charges_e": {"O124": -1.47, "O128": -1.51, "H144": 0.63, "H151": 0.67, "B155": 1.73, "Br157": -0.56, "sum over the atoms from the gas": 0.03}, "gap_eV": {"r²SCAN+rVV10": 2.98, "HSE06-D3(BJ)": 3.94}, "dipole_e_Å": 0.85}, {"state": "saddle 1", "is": "a saddle", "energy_eV": -0.53, "lengths_Å": {"H144–Br157": 2.65, "B155–O128": 2.48, "O124–H144": 0.96, "H151–O124": 2.09, "B155–Br157": 1.92, "O128–H151": 0.98}, "angles_deg": {"O124–H144–Br157": 127, "B155–Br157–H144": 104, "Br157–B155–O128": 98, "H151–O128–B155": 93}, "stiff_vibrations_per_cm": [3492, 3856], "bonded_neighbours_Å": {"O124": "H144 0.96, Al110 1.81, Al103 1.92", "O128": "H151 0.98, Al109 1.86, Al100 2.05", "H144": "O124 0.96", "H151": "O128 0.98", "B155": "Br157 1.92, Br158 1.93, Br156 1.93", "Br157": "B155 1.92"}, "bader_charges_e": {"O124": -1.48, "O128": -1.47, "H144": 0.64, "H151": 0.67, "B155": 1.69, "Br157": -0.57}, "gap_eV": {"r²SCAN+rVV10": 3.45, "HSE06-D3(BJ)": 4.42}, "dipole_e_Å": 0.66}, {"state": "intermediate 1", "is": "a minimum", "energy_eV": -1.59, "lengths_Å": {"H144–Br157": 2.48, "B155–O128": 1.45, "O124–H144": 0.96, "H151–O124": 2.33, "B155–Br157": 2.05, "O128–H151": 1.02}, "stiff_vibrations_per_cm": [1443, 2853, 3754], "bonded_neighbours_Å": {"O124": "H144 0.96, Al110 1.79, Al103 1.88", "O128": "H151 1.02, B155 1.45, Al109 2.06", "H144": "O124 0.96", "H151": "O128 1.02", "B155": "O128 1.45, Br157 2.05, Br158 2.07, Br156 2.07", "Br157": "B155 2.05"}, "bader_charges_e": {"O124": -1.51, "O128": -1.56, "H144": 0.66, "H151": 0.69, "B155": 1.79, "Br157": -0.59}, "gap_eV": {"r²SCAN+rVV10": 5.41, "HSE06-D3(BJ)": 5.99}, "dipole_e_Å": -0.16, "other_bonds_since_the_reactants": "Al100–O128 parted"}, {"state": "intermediate 2", "is": "a minimum", "energy_eV": -1.65, "lengths_Å": {"H144–Br157": 2.22, "B155–O128": 1.35, "O124–H144": 0.99, "H151–O124": 1.01, "B155–Br157": 2.19, "O128–H151": 2.32}, "stiff_vibrations_per_cm": [1659, 2915, 3278], "bonded_neighbours_Å": {"O124": "H144 0.99, H151 1.01, Al110 1.94, Al103 2.09", "O128": "B155 1.35, Al109 1.88, Al100 2.34", "H144": "O124 0.99", "H151": "O124 1.01", "B155": "O128 1.35, Br158 2.10, Br156 2.14, Br157 2.19", "Br157": "B155 2.19"}, "bader_charges_e": {"O124": -1.47, "O128": -1.64, "H144": 0.68, "H151": 0.71, "B155": 1.75, "Br157": -0.56}, "gap_eV": {"r²SCAN+rVV10": 5.12, "HSE06-D3(BJ)": 5.65}, "dipole_e_Å": -0.35, "other_bonds_since_the_reactants": "Al100–O128 parted"}, {"state": "saddle 2", "is": "a saddle", "energy_eV": -1.53, "lengths_Å": {"H144–Br157": 1.96, "B155–O128": 1.31, "O124–H144": 1.05, "H151–O124": 1.0, "B155–Br157": 2.91, "O128–H151": 2.34}, "angles_deg": {"O124–H144–Br157": 153, "B155–Br157–H144": 79, "Br157–B155–O128": 107, "H151–O128–B155": 108}, "stiff_vibrations_per_cm": [1351, 1603, 2416, 3085], "bonded_neighbours_Å": {"O124": "H151 1.00, H144 1.05, Al110 1.91, Al103 2.06", "O128": "B155 1.31, Al109 1.90, Al100 2.35", "H144": "O124 1.05", "H151": "O124 1.00", "B155": "O128 1.31, Br158 1.99, Br156 2.02", "Br157": "none"}, "bader_charges_e": {"O124": -1.47, "O128": -1.62, "H144": 0.63, "H151": 0.7, "B155": 1.9, "Br157": -0.67}, "gap_eV": {"r²SCAN+rVV10": 4.47, "HSE06-D3(BJ)": 4.96}, "dipole_e_Å": -0.42, "other_bonds_since_the_reactants": "Al100–O128 parted"}, {"state": "intermediate 3", "is": "a minimum", "energy_eV": -1.7, "lengths_Å": {"H144–Br157": 1.85, "B155–O128": 1.3, "O124–H144": 1.1, "H151–O124": 1.0, "B155–Br157": 4.15, "O128–H151": 2.36}, "stiff_vibrations_per_cm": [1427, 1558, 1787, 3189], "bonded_neighbours_Å": {"O124": "H151 1.00, H144 1.10, Al110 1.91, Al103 2.05", "O128": "B155 1.30, Al109 1.91, Al100 2.30", "H144": "O124 1.10, Br157 1.85", "H151": "O124 1.00", "B155": "O128 1.30, Br158 1.97, Br156 1.98", "Br157": "H144 1.85"}, "bader_charges_e": {"O124": -1.46, "O128": -1.6, "H144": 0.59, "H151": 0.7, "B155": 1.94, "Br157": -0.71}, "gap_eV": {"r²SCAN+rVV10": 4.04, "HSE06-D3(BJ)": 4.7}, "dipole_e_Å": -0.37}, {"state": "the path's end", "is": "no minimum, but the point to which the atoms were dragged", "energy_eV": -1.14, "lengths_Å": {"H144–Br157": 1.43, "B155–O128": 1.29, "O124–H144": 2.74, "H151–O124": 0.97, "B155–Br157": 4.54, "O128–H151": 2.36}, "other_bonds_since_the_reactants": "Al100–O128 parted"}, {"state": "the surface after the step", "is": "a minimum", "lengths_Å": {"B155–O128": 1.29, "H151–O124": 0.97, "O128–H151": 2.37}, "stiff_vibrations_per_cm": [1481, 3646], "bonded_neighbours_Å": {"O124": "H151 0.97, Al110 1.81, Al103 1.90", "O128": "B155 1.29, Al109 1.91, Al100 2.37", "H151": "O124 0.97", "B155": "O128 1.29, Br158 1.98, Br156 1.99"}, "bader_charges_e": {"O124": -1.51, "O128": -1.59, "H151": 0.67, "B155": 1.93}, "gap_eV": {"r²SCAN+rVV10": 5.05, "HSE06-D3(BJ)": 5.91}, "band_edges_from_the_vacuum_eV": {"r²SCAN+rVV10": {"highest_filled": -6.17, "lowest_empty": -1.12}, "HSE06-D3(BJ)": {"highest_filled": -6.95, "lowest_empty": -1.04}}, "dipole_e_Å": 0.39, "other_bonds_since_the_reactants": "Al100–O128 parted"}, {"state": "the leaving gas", "is": "a molecule of HBr", "lengths_Å": {"H144–Br157": 1.42}, "stiff_vibrations_per_cm": [2649], "bonded_neighbours_Å": {"H144": "Br157 1.42", "Br157": "H144 1.42"}, "bader_charges_e": {"H144": 0.13, "Br157": -0.13}, "homo_lumo_gap_eV": {"r²SCAN+rVV10": 6.78, "HSE06-D3(BJ)": 7.31}}]}, "structures": {"about": "Positions in Å of the reacting groups and the atoms that hold them, with the vacuum along +z. The slab is periodic in its plane, so two bonded atoms may be printed a cell apart. The minima and saddles are r²SCAN+rVV10's.", "the path's start": "Al100 1.79 5.18 11.39; Al103 5.39 8.30 11.38; Al109 3.58 3.13 11.72; Al110 2.67 7.80 11.71; O124 4.21 7.32 12.56; O128 3.18 4.65 12.65; H144 4.36 7.58 13.47; H151 3.93 5.27 12.64; B155 3.32 4.55 15.67; Br156 1.51 5.14 15.83; Br157 4.73 5.82 15.66; Br158 3.72 2.69 15.78", "saddle 1": "Al100 1.78 5.19 11.39; Al103 5.39 8.29 11.38; Al109 3.58 3.12 11.73; Al110 2.68 7.80 11.71; O124 4.22 7.32 12.54; O128 3.21 4.63 12.75; H144 4.37 7.54 13.46; H151 3.96 5.25 12.69; B155 3.29 4.58 15.23; Br156 1.49 5.16 15.62; Br157 4.70 5.86 15.48; Br158 3.71 2.73 15.56", "saddle 2": "Al100 1.70 5.20 11.35; Al103 5.45 8.33 11.32; Al109 3.59 3.11 11.76; Al110 2.67 7.77 11.69; O124 4.27 7.21 12.58; O128 3.21 4.49 13.01; H144 4.45 7.26 13.61; H151 4.61 6.28 12.43; B155 3.15 4.43 14.32; Br156 1.64 5.23 15.39; Br157 4.94 6.47 15.34; Br158 4.00 3.00 15.42", "the surface after the step": "Al100 1.71 5.21 11.32; Al103 5.40 8.30 11.40; Al109 3.60 3.10 11.74; Al110 2.73 7.77 11.73; O124 4.25 7.36 12.60; O128 3.23 4.50 12.98; H151 4.55 6.44 12.67; B155 3.30 4.57 14.26; Br156 1.89 5.36 15.43; Br158 4.74 3.85 15.42"}, "run_times": ["search for the step's paths with the learned potential PET-MAD and D3(BJ) (158 atoms): 5,469 s on 16 vCPUs (AMD EPYC).", "first guesses at the step's saddles with the learned potential PET-MAD and D3(BJ) (158 atoms): 514 s on 16 vCPUs (AMD EPYC).", "searches for saddles and their ends with a learned potential, and not DFT, 3 runs (158 atoms): 16 to 407 s each on one shared H100.", "turning groups about their bonds, with no energies: 2 s on 4 vCPUs (AMD EPYC).", "relaxations with a learned potential, and not DFT, 2 runs (156 to 158 atoms): 32 to 42 s each on one shared H100.", "checks of the proposed structures with the learned potential PET-MAD and D3(BJ), 2 runs (158 atoms): 52 to 293 s each on 8 vCPUs (AMD EPYC).", "r²SCAN+rVV10 relaxation in VASP, with the learned potential PET-MAD choosing the steps (154 atoms): 700 s on 16 vCPUs (AMD EPYC).", "r²SCAN+rVV10 single point in VASP, after a rough start in RPBE, 18 runs (154 to 158 atoms): 233 to 813 s each on 32 vCPUs (AMD EPYC, Intel Xeon).", "r²SCAN+rVV10 relaxation of a molecule in VASP, with the learned potential PET-MAD choosing the steps, 2 runs (2 to 4 atoms): 53 to 153 s each on 8 vCPUs (AMD EPYC, Intel Xeon).", "r²SCAN+rVV10 single point of a molecule in VASP, after a rough start in RPBE, 2 runs (2 to 4 atoms): 73 to 167 s each on 8 vCPUs (AMD EPYC, Intel Xeon).", "r²SCAN+rVV10 search for saddles and their ends in VASP, with the learned potential PET-MAD choosing the steps (158 atoms): 12,603 s on 32 vCPUs (AMD EPYC).", "r²SCAN+rVV10 relaxation in VASP, with the learned potential PET-MAD choosing the steps, 10 runs (156 to 158 atoms): 407 to 567 s each on 32 vCPUs (AMD EPYC, Intel Xeon).", "search for the lowest product with the learned potential PET-MAD and D3(BJ) (158 atoms): 430 s on 16 vCPUs (AMD EPYC).", "relaxations with the learned potential PET-MAD and D3(BJ) (156 atoms): 136 s on 16 vCPUs (AMD EPYC).", "rev-vdW-DF2 single point of a molecule in VASP, after a rough start in RPBE, 2 runs (2 to 4 atoms): 23 to 52 s each on 8 vCPUs (AMD EPYC).", "RPBE single point of a molecule in VASP, after a rough start in RPBE, 2 runs (2 to 4 atoms): 16 to 30 s each on 8 vCPUs (AMD EPYC, Intel Xeon).", "HSE06-D3(BJ) single point of a molecule in VASP, after a rough start in RPBE, 2 runs (2 to 4 atoms): 29 to 36 s each on 8 vCPUs (AMD EPYC).", "rev-vdW-DF2 single point in VASP, after a rough start in RPBE, 8 runs (154 to 158 atoms): 198 to 508 s each on 16 vCPUs (AMD EPYC, Intel Xeon).", "RPBE single point in VASP, after a rough start in RPBE, 8 runs (154 to 158 atoms): 179 to 369 s each on 16 vCPUs (AMD EPYC, Intel Xeon).", "HSE06-D3(BJ) single point in VASP, after a rough start in RPBE, 8 runs (154 to 158 atoms): 456 to 1,086 s each on 32 vCPUs (AMD EPYC, Intel Xeon).", "r²SCAN+rVV10 force constants by finite differences in VASP, 8 runs (154 to 158 atoms): 3,722 to 9,788 s each on 32 vCPUs (AMD EPYC, Intel Xeon).", "r²SCAN+rVV10 force constants by finite differences in VASP, 2 runs (2 to 4 atoms): 241 to 778 s each on 8 vCPUs (AMD EPYC)."]}